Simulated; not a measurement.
{"step": "CO2* → CO* + O*", "face": "CoSi₂(111)", "about": "Part of a network of reactions for the thermal atomic layer deposition of CoSi2 on itself. The slab was cut from the crystal at rev-vdW-DF2's lattice (a = 5.349 Å), and is 10.7 Å thick, with its lowest 50% of atoms held and Si outermost. In rev-vdW-DF2 it had the lowest surface energy of 18 endings of 9 low-index faces that aren't polar, each in its smallest cell, at chemical potentials midway between those of the film's equilibria with its two neighbouring solids. In rev-vdW-DF2's tests of this slab with Cl, CO and an adatom, a finer k-mesh than the energies' moved an energy of adsorption by up to 0.02 eV (1.6%), a wider cell (where the site was the same) by 0.01 eV (1.2%), and more held layers by 0.09 eV (7.5%), where the percentages are of those energies' mean size.", "method": "Plane-wave PAW DFT in our DFT code. rev-vdW-DF2 made the structures and vibrations, from starts that learned potentials proposed, and r²SCAN+rVV10, optB88-vdW and RPBE are single points on those structures. optB88-vdW is close kin to rev-vdW-DF2, so their agreement shows little, and RPBE has no dispersion, so it binds large fragments too weakly. A star marks what is adsorbed. Each fragment is alone in its cell on a clean face, where a film that grows is crowded and rough. Energies are electronic, with no zero-point energy unless they say so. The slab is Co36Si72, with its lowest 54 atoms held, in a cell of 1.12 nm² by 27.5 Å, with a dipole correction. Its k-mesh is 2×2 shifted for structures and 3×3 shifted for energies, which are extrapolated from a Gaussian smearing of 0.2 eV. Each energy had a search for lower electronic states. rev-vdW-DF2's also tested for a magnet, and the other methods have spin only where it found one. Wavenumbers are with the slab held still, so by the reduced mass the stretch of a bond to one of its atoms is too low, by up to about half where that atom is much the lighter. Reactants and products are each at their lowest found, and apart, from runs that aren't among those timed here. Free molecules and solids were relaxed in rev-vdW-DF2 too, in cells and meshes of their own, and each method has one cutoff for them and the slab. Atoms count as bonded within 1.22 times the sum of their covalent radii plus 0.1 Å, and hollows of different stacking aren't told apart.", "search": "The learned potential PET-MAD began 18 scans and 40 guesses with the bonds half made, and refined the lowest, which it also tried at 24 other places. Another learned potential climbed from 32 copies of the lowest tops. DFT tried 3 of the lowest paths, and a lower one may exist. Moves between sites and conformers are taken to be faster than the step. One calculator jumped between all these structures, which is the likely cause of any warning on its trajectory's energy.", "known_errors": ["Against 15 barriers of small molecules on Ru, Rh, Ir and NiAl, derived from measurements (three are those of functionals that match molecular beams, one of them RPBE), the mean absolute error was 0.41 eV (46% of the mean size) in rev-vdW-DF2, 0.50 (55%) in r²SCAN+rVV10, 0.35 (39%) in optB88-vdW and 0.16 (18%) in RPBE. On average rev-vdW-DF2 put the 7 from the gas 0.56 eV (77%) too low, the 5 splittings on the surface 0.29 eV (31%) too low and the 3 recombinations 0.28 eV (22%) too high. In rev-vdW-DF2, 29 differences between them of over 0.2 eV (0.87 on average) were 58% off, and 86% had the right sign. So rev-vdW-DF2 missed our pass mark (0.2 eV and 25%, with differences under 50% off and 85% right in sign). RPBE met it. Trends between faces are barely tested. No measured case had a halogen, a precursor or a large ligand, or was on Mo or a silicide.", "A random 162 steps were searched again on PET-MAD alone, about three times as hard and from another seed. In rev-vdW-DF2 its top was over 0.1 eV lower (about 14% of a typical barrier) in 24, and that much higher in 11. Only 10 of the lower ones were converged saddles that lead to the products, and those were at most 0.5 eV lower.", "As a test of the program alone, VASP made r²SCAN+rVV10 single points on the same structures for 1099 steps of smaller fragments without spin. Its barriers differed from our DFT code's by a mean 0.004 eV (0.6% of their mean size), and by at most 0.03."], "outcome": "The top is a saddle that was converged on DFT's forces, with a negative curvature along its mode. DFT relaxations from its two sides gave the structures before and after it. Those could stop at 0.05 eV/Å, so either may be a shelf and no true minimum.", "top_above_the_reactants_eV": {"rev-vdW-DF2": 0.81, "r²SCAN+rVV10": 0.94, "optB88-vdW": 0.69, "RPBE": 0.72, "range": "0.25 eV, 32% of their mean size (0.25 eV without RPBE)"}, "top_above_the_free_molecule_eV": {"rev-vdW-DF2": 0.14, "r²SCAN+rVV10": 0.03, "optB88-vdW": 0.07, "RPBE": 0.79, "range": "0.76 eV, 295% of their mean size (0.11 eV without RPBE)", "signs": "too near zero to tell"}, "reaction_energy_eV": {"rev-vdW-DF2": -0.21, "r²SCAN+rVV10": -0.22, "optB88-vdW": -0.3, "RPBE": -0.35, "range": "0.14 eV, 52% of their mean size (0.09 eV without RPBE)", "signs": "agree"}, "rates": {"about": "By transition-state theory, at kT/h over the highest in free energy of the top and the two sides, with no tunnelling, diffusion or count of equivalent paths. Where two fragments meet, a constant is per site, and is to be multiplied by both coverages. The adsorbate's atoms vibrate harmonically on a rigid slab, with imaginary modes and those under 50 cm⁻¹ raised to that, which understates the entropy of what is loosely bound.", "°C": [200, 300, 400], "forward": {"rev-vdW-DF2_zero_point_change_to_the_top_eV": -0.06, "rev-vdW-DF2_prefactor_over_the_top_at_300_°C_per_s": "4.2e+13", "log10_rate_constant_per_s": {"rev-vdW-DF2": [5.5, 7.0, 8.1], "r²SCAN+rVV10": [4.2, 5.9, 7.1], "optB88-vdW": [6.8, 8.1, 9.0], "RPBE": [6.5, 7.8, 8.8], "range": [2.6, 2.2, 1.9], "range_without_RPBE": [2.6, 2.2, 1.9]}}, "backward": {"rev-vdW-DF2_zero_point_change_to_the_top_eV": -0.03, "rev-vdW-DF2_prefactor_over_the_top_at_300_°C_per_s": "4.8e+12", "log10_rate_constant_per_s": {"rev-vdW-DF2": [2.1, 3.9, 5.3], "r²SCAN+rVV10": [0.6, 2.7, 4.2], "optB88-vdW": [2.4, 4.2, 5.5], "RPBE": [1.6, 3.5, 4.9], "range": [1.8, 1.5, 1.3], "range_without_RPBE": [1.8, 1.5, 1.3]}}, "from_the_gas": {"about": "Of an ideal gas that is trapped at every collision, and then either leaves or takes this step, on 15 sites a nm².", "collisions_per_site_and_s_at_10_Pa": [12000.0, 11000.0, 10000.0], "log10_chance_per_collision": {"rev-vdW-DF2": [-4.3, -4.0, -3.8], "r²SCAN+rVV10": [-3.2, -3.1, -3.0], "optB88-vdW": [-3.6, -3.4, -3.3], "RPBE": [-11.3, -9.8, -8.7], "range": [8.1, 6.7, 5.7], "range_without_RPBE": [1.1, 0.9, 0.8]}}}, "in_rev-vdW-DF2": {"apart": {"CO2*": "O to 1 Si (×2); C to 1 Co and 2 Si", "CO*": "C to 1 Co", "O*": "O to 1 Co and 1 Si"}, "along_the_path": {"before": {"eV_against_the_top_on_the_structures_mesh": -0.03, "parting_C2–O3_Å": 1.5, "bonded": "C to 1 Si; O to 1 Co and 1 Si"}, "top": {"eV_against_the_top_on_the_structures_mesh": 0.0, "parting_C2–O3_Å": 1.75, "bonded": "C to 1 Si; O to 1 Co and 1 Si"}, "after": {"eV_against_the_top_on_the_structures_mesh": -0.1, "parting_C2–O3_Å": 2.64, "bonded": "C to 1 Si; O to 1 Co and 1 Si"}}, "at_the_top": {"bonds_to_the_slab_Å": {"C2–Si(s)": [1.96], "O3–Si(s)": [1.7], "O3–Co(s)": [2.03]}, "own_bonds_Å": {"O1–C2": 1.16, "C2–O3": 1.75}, "bader_charge_e": -1.51, "bader_charges_e": {"O1": -1.08, "C2": 0.78, "O3": -1.21}, "work_function_eV": {"clean": 5.15, "with_it": 5.38}, "d_band_centre_of_the_bonded_atoms_when_clean_eV": -1.26, "largest_move_of_a_slab_atom_Å": 0.17, "wavenumbers_cm-1": "142i 42 188 268 315 379 434 629 1905", "structure_Å": "O1 0.00 0.00 2.90; C2 0.07 0.06 1.74; O3 1.29 1.18 1.15; Si(s) -0.49 -0.75 0.05; Co(s) 1.49 0.28 -0.67; Si(s) 1.38 2.56 0.16"}}, "notes": ["No barrier was sought between the gas and its adsorbed state."], "run_times": ["a search for a fragment's poses with the learned potential PET-MAD (111 atoms): 875 s on 16 vCPUs (AMD EPYC).", "a search for a step's saddles with the learned potential PET-MAD (111 atoms): 1,374 s on 16 vCPUs (AMD EPYC).", "rev-vdW-DF2 search for a saddle and its ends in our DFT code, with the learned potential PET-MAD choosing the steps, 2 runs (111 atoms): 439 to 663 s each on 16 vCPUs (AMD EPYC).", "rev-vdW-DF2 relaxation of a slab in our DFT code (108 atoms): 32 s on 16 vCPUs (AMD EPYC).", "rev-vdW-DF2 single point on a slab in our DFT code, with a search for lower electronic states, 3 runs (108 to 111 atoms): 19 to 374 s each on 16 vCPUs (AMD EPYC).", "r²SCAN+rVV10 single point on a slab in our DFT code, with a search for lower electronic states, 2 runs (108 to 111 atoms): 115 to 221 s each on 16 vCPUs (AMD EPYC).", "optB88-vdW single point on a slab in our DFT code, with a search for lower electronic states, 2 runs (108 to 111 atoms): 45 to 82 s each on 16 vCPUs (AMD EPYC).", "RPBE single point on a slab in our DFT code, with a search for lower electronic states, 2 runs (108 to 111 atoms): 34 to 65 s each on 16 vCPUs (AMD EPYC).", "searches for saddles and their ends with a learned potential, and not DFT (111 atoms): 16 s on one shared H100.", "rev-vdW-DF2 force constants of an adsorbate by finite differences in our DFT code (111 atoms): 425 s on 16 vCPUs (AMD EPYC)."]}